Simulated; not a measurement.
{"formula": "Pt4Zn", "space_group": "I4/m", "property": "relaxed structure and formation energy", "method": {"name": "r²SCAN", "program": "our DFT code", "known_error": "On alloys and other crystals with few anions or none in our tests, it missed measured formation enthalpies by 0.05 eV per atom and volumes by 1.5% on average. Its competing phases and elements may have used any of our builds. Put on one zero, their energies agreed within 0.13 meV per atom in nine of ten, but about one magnetic run in fifty ended in another state."}, "notes": ["A learned potential took the relaxation's first steps, and DFT finished it. No distortion of lower symmetry was looked for, except any that an order of spins or orbitals brings, so the crystal may be unstable against one.", "The values with spin–orbit coupling rest on a further run, with no atom moved. All the others leave it out. In our tests on six compounds, our DFT code and VASP differed by 0.01 eV per atom on average in the coupling's effect on the formation energy.", "The hull is built from a list of measured and predicted phases of these elements, in the same method. Most of those were relaxed by a learned potential and then loosely by DFT, which in a few left the potential's cell as it was.", "In our tests the cohesive energies of 22 transition metals missed by 0.4 eV per atom on average, and a compound carries its elements' errors in proportion.", "The states at the Fermi level are averaged over about 0.1 eV.", "The formation energy is relative to fcc Pt and hcp Zn.", "Our list of phases has no other structure of this formula, so none was compared."], "values": {"formation_energy_eV_per_atom": -0.257, "energy_above_hull_meV_per_atom": 49, "cohesive_energy_eV_per_atom": 5.1, "band_gap_eV": 0.0, "states_at_fermi_level_per_eV_per_atom": 1.0, "unenhanced_sommerfeld_coefficient_mJ_per_K2_per_mol_of_atoms": 2.36, "density_g_per_cm3": 18.77, "volume_Å3_per_atom": 14.96, "magnetic_order": "none", "formation_energy_with_spin_orbit_eV_per_atom": -0.245, "band_gap_with_spin_orbit_eV": 0.0, "states_at_fermi_level_with_spin_orbit_per_eV_per_atom": 0.91, "dimensions_of_bonding": 3, "is_polar": false, "nearest_neighbours_Å": {"Pt–Zn": 2.72}, "neighbours": {"Pt": "3 Zn (1 at 2.72 and 2 at 2.78 Å) and 9 Pt (2 at 2.72, 2 at 2.78 and 5 at 2.79 Å) [cuboctahedron]", "Zn": "12 Pt (4 at 2.72 and 8 at 2.78 Å) [cuboctahedron]"}, "shortest_distances_of_other_pairs_Å": {"Zn–Zn": 3.94}, "lowest_mixture_of_other_formulas": [{"formula": "Pt5Zn", "space_group": "Cmmm", "share_of_atoms": 0.6, "formation_energy_eV_per_atom": -0.267, "structure_is_from": "Alexandria"}, {"formula": "Pt3Zn", "space_group": "Pm-3m", "share_of_atoms": 0.4, "formation_energy_eV_per_atom": -0.364, "structure_is_from": "the Materials Project"}], "energy_above_that_mixture_meV_per_atom": 49}, "structure": {"cell": {"a": 6.163, "c": 3.939}, "sites": [["Pt", "8h", 0.1993, 0.3932, 0], ["Zn", "2a", 0, 0, 0]], "relaxed_in": "r²SCAN", "before_relaxation": {"source": "a calculated one from the Alexandria database", "space_group": "I4/m", "cell": {"a": 6.213, "c": 3.98}, "sites": [["Pt", "8h", 0.1998, 0.3949, 0], ["Zn", "2a", 0, 0, 0]]}}, "notes_on_the_results": {"notes": ["The relaxed crystal is itself among the listed phases, one from Alexandria.", "No lower state came from starting with parallel or opposed spins. The first, coarse run had moments, which died in the relaxation."]}, "run_times": {"relaxation_and_ground_state": ["The learned potential PET-MAD, first guess at the structure, which DFT may not use (5 atoms): 12 s on 4 vCPUs (AMD EPYC).", "Our DFT code, r²SCAN single point, 11 runs: from 6 s (5 atoms, 384 k-points, light settings) to 20 s (10 atoms, 192 k-points, spin-polarised, light settings) on 4 vCPUs (AMD EPYC), summing to 2.1 min.", "Our DFT code, r²SCAN relaxation, 2 runs (5 atoms, 500 k-points, spin-polarised, 6 steps): 10 to 12 s each on 16 vCPUs (AMD EPYC).", "Our DFT code, r²SCAN single point with band energies (5 atoms, 640 k-points, bands at 411 k-points): 25 s on 4 vCPUs (AMD EPYC).", "Our DFT code, r²SCAN single point with density of states (5 atoms, 360 k-points, 2,880-point k-mesh for the density of states): 16 s on 4 vCPUs (AMD EPYC).", "Our DFT code, r²SCAN+SOC single point with density of states (5 atoms, 360 k-points, 2,880-point k-mesh for the density of states): 21 s on 16 vCPUs (AMD EPYC).", "Together these used 23 vCPU-minutes."]}}